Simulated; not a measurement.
{"formula": "NbW5Mo6", "space_group": "Immm", "property": "optical response and colour of a metal", "method": {"name": "r²SCAN", "program": "dft", "known_error": "In our tests on 21 metals, its reflectance near 633 nm missed the measured one by 4 percentage points in the median, but by 19 to 28 in copper, TiN and AuAl₂, and in an earlier test by 38 in VN."}, "notes": ["The spectrum is that of independent particles, without local fields or spin–orbit coupling. The free electrons' damping isn't calculated, but taken as 0.1 eV. The transitions between bands are smeared by 0.1 eV, and their lifetimes, which would smooth peaks and dips, are left out.", "A reflectance is a flat surface's at normal incidence, and the colour is that of its mirror reflection in daylight. They and ε are means over polarisations. The film is free-standing and has that mean ε, and the sunlight is AM1.5G. The sphere is far smaller than the wavelength, and a value for a range is a mean over photon energy.", "The lowest plasmon is taken as the first energy at which ε₁ rises through zero with an ε₂ under 2, or under 5 if that zero is sharp. The strongest peak of energy loss can lie far higher. Over 8 eV ε₁ often grazes zero, so the plasmon can be many eV wide, and another zero could have counted. Its energy hasn't been tested against measurement."], "structure": {"cell": {"a": 4.482, "b": 6.335, "c": 13.442}, "sites": [["Nb", "2a", 0, 0, 0], ["W", "2d", 0.5, 0, 0.5], ["W", "4i", 0, 0, 0.3337], ["W", "4j", 0.5, 0, 0.1679], ["Mo", "4h", 0, 0.2481, 0.5], ["Mo", "8l", 0, 0.2509, 0.1677]], "relaxed_in": "r²SCAN", "starting_structure": "a calculated one from the Alexandria database"}, "values": {"unscreened_plasma_energy_of_free_electrons_eV": 6.49, "least_unscreened_plasma_energy_over_polarisations_eV": 6.29, "polarisation_of_plasmon_and_onset": "none, as they are those of the mean ε", "lowest_plasmon_eV": 15.41, "interband_onset_eV": null, "reflectance_percent": {"450 nm": 56, "550 nm": 54, "633 nm": 57, "650 nm": 59}, "permittivity_at_633_nm": {"ε1": -1.1, "ε2": 23}, "interband_ε2": {"0.5 eV": 37, "0.75 eV": 31, "1 eV": 32, "1.25 eV": 30, "1.5 eV": 31, "2 eV": 22, "3 eV": 24, "5 eV": 24}, "plasmonic_quality_−ε1/ε2_at_633_nm": 0.05, "colour_CIELAB": {"L*": 79, "a*": 2, "b*": -2, "C*": 3}, "sunlight_absorbed_by_an_opaque_piece_percent": 36, "daylight_through_a_10_nm_film_percent": 18, "width_of_hyperbolic_range_eV": 0.0, "absorption_of_a_small_sphere_in_water_um2_per_um3": {"400 to 700 nm": 9.9, "700 to 1350 nm": 4.2}, "mean_interband_ε2_from_800_to_2500_nm": 31}, "ground_state": {"method": "r²SCAN", "program": "dft", "energy_above_hull_meV_per_atom": 0, "magnetic_order": "none"}, "notes_on_the_results": {"notes": ["The free electrons' plasma energy is 6.49 eV (6.6 along a, 6.6 along b and 6.3 along c). The mean ε₁ first rises through zero at 2.00 eV, but with an ε₂ of 23 that is too damped to count as a plasmon. The lowest zero that is sharp, or has little loss, is the plasmon at 15.41 eV.", "Up to 8 eV, the mean ε₂ of the transitions between bands has a local peak of 26 at 4.7 eV. It is already over 1 at 0.3 eV, the lowest energy that is looked at, so no onset is given. A clear window, in which it stays under 1 just above the plasmon, is looked for only where the plasmon lies under 5 eV.", "The absorption of a small sphere of it in water has no strong, clear peak between 0.5 and 5 eV, but rises to 22 μm² per μm³ by 5 eV. The sphere's plasmon needs ε₁ near −3.5 and a small ε₂.", "From 3.03 eV to 3.13 eV, ε₁ is negative for one polarisation and positive for another. But to count as hyperbolic it has to be larger in size than ε₂ in both, and no such range is 0.05 eV wide. Within that stretch it comes nearest at 3.08 eV, where ε is 0.25 + 24i along a, −0.13 + 24i along b and −0.21 + 24i along c."]}, "run_times": {"this_property": ["r²SCAN single point with independent-particle optics (12 atoms, 320 k-points, 160-point k-mesh for the optics, 203 bands, k·p interpolation between the k-points): 4.3 min on 4 vCPUs (AMD EPYC)."]}}